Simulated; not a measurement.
{"formula": "NdAlO3", "space_group": "R-3c", "property": "electronic permittivity and Born charges", "method": {"name": "HSE06 perturbation theory, with the ions held, on the structure from r²SCAN", "program": "our DFT code", "known_error": "In our tests of HSE06 on 19 crystals without moments, the electronic permittivity was typically 2% from the measured one, and at worst 35% too low, but no tested crystal had 4f in the core."}, "notes": ["The indices and the reflectance, at normal incidence, hold well below the gap and above the vibrations, and the polarisability is by Clausius and Mossotti's relation. A single permittivity is a mean over directions, and the single index and the reflectance follow from the mean electronic permittivity. The principal indices are listed lowest first, and the birefringence is their spread.", "Tensors have x along a and y in the plane of a and b, and a Born tensor is that of the atom at its site's listed position, with a row for each direction of the field.", "The structure's stability wasn't tested in HSE06.", "The remaining notes are on the crystal's structure and ground state.", "Nd is calculated as trivalent, with its 4f electrons held in the core, so their moment and levels are left out. Its PAW file is pslibrary's, regenerated with an added f projector that was set by agreement with VASP.", "The gap in r²SCAN is usually too narrow, but the 4f levels that are left out, above all Pr's and Tb's, can really lie inside a wide gap, and make the real one narrower still."], "structure": {"cell": {"a": 5.335, "c": 12.914}, "sites": [["Nd", "6a", 0, 0, 0.25], ["Al", "6b", 0, 0, 0], ["O", "18e", 0.4514, 0, 0.25]], "relaxed_in": "r²SCAN", "starting_structure": "a calculated one from the Materials Project"}, "values": {"electronic_permittivity": 4.07, "refractive_index": 2.02, "principal_refractive_indices": [2.002, 2.026, 2.026], "birefringence": 0.025, "reflectance_below_the_gap": 0.114, "electronic_polarisability_Å3_per_formula_unit": 6.41, "electronic_permittivity_tensor": [[4.11, 0, 0], [0, 4.11, 0], [0, 0, 4.01]], "born_charges_e": [{"site": "Nd", "mean": 4.18, "tensor": [[4.25, 0, 0], [0, 4.25, 0], [0, 0, 4.06]]}, {"site": "Al", "mean": 2.96, "tensor": [[3.0, 0.2, 0], [-0.2, 3.0, 0], [0, 0, 2.89]]}, {"site": "O", "mean": -2.38, "tensor": [[-2.42, 0, 0], [0, -2.41, -0.05], [0, -0.06, -2.32]]}]}, "ground_state": {"method": "r²SCAN", "program": "our DFT code", "energy_above_hull_meV_per_atom": 0, "magnetic_order_without_4f_moments": "none"}, "run_times": {"this_property": ["Our DFT code, HSE06 single point (10 atoms, 3×3×3 k-mesh): 10 s on 16 vCPUs (AMD EPYC).", "Our DFT code, HSE06 DFPT permittivity and Born charges with their ground state (10 atoms, 3×3×3 k-mesh, 4×4×4 k-mesh for the field's response in a reduced basis, 8×8×8 k-mesh for the sum of the electric susceptibility, 3×3×3 k-mesh for the exact exchange in that response): 4.0 min on 16 vCPUs (AMD EPYC).", "Together these used 66 vCPU-minutes."]}}